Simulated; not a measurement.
{"title": "A matched pair for the selective deposition of HfO₂: HfCl₄, with BuSH as the inhibitor, on Ir(111) and on SiO₂", "precursor": "HfCl₄ [hafnium tetrachloride]", "inhibitor": "BuSH [butanethiol]", "series": ["Selective deposition: HfCl₄ [hafnium tetrachloride], after BuSH [butanethiol], on two surfaces. The first is each member in turn, and the second is amorphous SiO₂ with 4.1 OH per nm²"], "method": "Plane-wave PAW DFT, on periodic slabs. Learned potentials quenched any glass and proposed the poses and paths, and r²SCAN+rVV10 refined the lowest, so it gives the structures, bond lengths and charges. The other functionals' energies are single points on those structures, with hybrids only where the slab has a gap. A lower pose or path may exist, and only a few sorts of first reaction were searched. On a layer those were up to three sorts at what is left of the surface, and one attack on the inhibitor.", "known_errors": "Such calculations failed our test of whether they predict a measured selectivity. A kinetic rule, which we fixed beforehand, turned their energies into a call of growth on one surface, on the other, or with no selectivity. It was right for 22 of 50 published cases (44%), where always saying “no selectivity” is right for 25. Of the 25 selective cases it got 6 and had 3 backwards, and it called 9 of the other 25 selective. Where all the functionals agreed it was right for 19 of 38. On 24 further cases it got 11, as does that same guess. This tests the slabs, the energies and that rule together, and says nothing of any one energy's accuracy. The simpler comparisons of rates that are given here weren't tested themselves, and neither they nor the methods' agreement should be read as a forecast of whether or where a film grows. Each surface is one small, ideal patch, which is taken to stay as it is. A rate is that of the most reactive site that was found, however scarce, so a face with few such sites can seem as reactive as one with many. Steps, grain boundaries, dirt, later reactions, the precursor's decomposition in the gas and the growth of nuclei are left out, so a ratio of first steps' rates isn't a film's selectivity. This method's transition states missed our check against measurements: r²SCAN+rVV10 put 18 of 19, mostly of small molecules on silicon and metals, lower against the gas than experiments do, and was off by 0.38 eV on average (76% of their mean size, or 3.7 decades in a rate at 250 °C), and rev-vdW-DF2 by 0.30 eV (59%). A second check judged r²SCAN+rVV10's mean errors by pass marks that we fixed beforehand. Its measurements are mostly of small molecules, and its desorptions mostly of weakly bound ones, near 200 K. The 55 free-energy barriers to desorption from metals were 22% off, mostly too high, which passes, but is no better than guessing one value for all (rev-vdW-DF2 was 30% off, mostly too low, and misses). Without Au and Ag r²SCAN+rVV10's error is 32%, which would miss. The 31 on bare oxides and graphite were 18% off, which passes (rev-vdW-DF2 was 29% off, and misses). The 20 prefactors of desorption were 1.5 decades off, mostly too high, which only just passes, but is no better than guessing one value for all. The 16 free-energy barriers to a first reaction on metals were 26% off, mostly too low, which misses (rev-vdW-DF2 was 26% off, mostly too low, and misses). The 14 free-energy barriers to a layer's decomposition on metals were 51% off, mostly too high, which misses, and is no better than guessing one value for all (rev-vdW-DF2 was 50% off, and misses). The worst was four times too high, in a perfect layer that left its fragments no free site, and 3 more layers gave no value. The 10 chances that a precursor reacts at a collision were 4.2 decades off, too high in 8, which misses, and is no better than guessing one value for all (rev-vdW-DF2 was 4.0 decades off, too high in 8, and misses). About half of those references are our estimates from the dose that saturates a face, whereas the calculation is for its best site. The 12 chances that H₂ or CH₄ reacts at a collision with a metal were 1.6 decades off, too high in 12, which passes (rev-vdW-DF2 was 1.0 decades off, too high in 10, and passes). The 43 full layers' densities were 27% off, which misses. On metals the outcome was right for 42 of 43 molecules that react on heating, and 18 of 27 that leave whole, which misses. Another 5 of its slowest cases hadn't ended. No rate was checked for a precursor of Mo, Ru or Hf, on a native oxide, or for any precursor on a layer. The SiO₂ slab isn't in its lowest form. The values here count from the slab as it was prepared, unless they say otherwise.", "definitions": "Energies are electronic ones, in eV, with no zero-point term. A binding energy, a top and a reaction energy count from the surface and the molecule apart, and are negative where they lie lower. A reaction's top is its highest saddle, or what stands in for one, and its products may lie higher still. Its barrier is that top above the whole molecule's bound state, as it's given. No barrier was searched between that state and the gas or a path's start, so the desorption barrier is taken as the binding's size. A reaction's values are those of the site where its path was followed, and its product may lie lower at another. A table of the fastest reaction's rates takes each method's own fastest at each temperature. But on a layer each reaction's way in from the gas was followed too, and gives the top where it's the harder step. A layer's loss counts from the intact layer, with any co-reactant apart. It's that of one of the better-held molecules, so a weaker one may go sooner, and the last ones later. A method that has no value for it is given r²SCAN+rVV10's in the fates. Those and the uptakes are a freshly dosed layer's, before any co-reactant. A star marks what is bound to the surface, and ·H a molecule or ligand that has taken up a hydrogen.", "rates": {"about": "Rates are by transition-state theory, from each named method's energies on r²SCAN+rVV10's structures, with a value for each temperature. The spread is the range of the methods' logarithms. rev-vdW-DF2 and optB88-vdW are close kin, so their agreement shows little. Gases are ideal, with their translation, rigid rotation, symmetry number and spin. Calculated vibrations are r²SCAN+rVV10's harmonic ones, of the whole molecule and of the surface's light atoms that it engages. A small imaginary one counts as real, and any under 50 cm⁻¹ is raised to that. Vibrations from the clean face are r²SCAN+rVV10's harmonic ones for the same sort of state without the inhibitor, so they leave out any entropy that crowding takes. Estimated vibrations come from a rule of ours, which turns a gas's rigid motions into soft vibrations and is fitted to calculated ones, so their prefactors are only typical ones. On 919 calculated states, most of them outside that fit, it misses the free energy's thermal part by 12% on average (about 13-fold in a rate at 280 °C), and by far more with bulky ligands, so it's shifted to match a like calculated state where there is one. Every site is taken to cover 0.2 nm², to match the calculated one, to ignore its neighbours and to trap each molecule that strikes it while it's empty. Desorption follows from that by detailed balance. “At once” marks a constant over kT/h, about 10¹³ s⁻¹, where this theory fails and no spread is given. A reaction's rate is how fast an unreacted site is converted for good, if that were its only reaction. A product can fall back until its by-product leaves, or until a further step uses it up, which is assumed to take a second. Only the time that a site spends unreacted is counted, so a rate can exceed that step's. A layer's group that leaves as a molecule counts as lost only once it's in the gas. An H atom that splits off an arriving molecule on a metal is assumed not to return. The rate includes the wait for a molecule, so it can't exceed the collisions, and methods that all reach that limit may still differ on the barrier. Tunnelling, other conformers and a weakly bound molecule's free gliding are left out, so the spread isn't the whole error. These are single steps on an ideal face, and not rates of growth.", "celsius": [150, 250, 350], "pressures_Pa": {"precursor": 10, "inhibitor": 100}}, "surfaces": {"Ir(111)": {"is": "bare Ir(111)", "work_function_eV": {"r²SCAN+rVV10": 5.63}}, "SiO₂": {"is": "amorphous SiO₂ with 4.1 OH per nm²", "note": "This is one patch of 1.5 nm² of one glass, whose sites differ from each other and from other patches'. It has strained small rings, and hollows about 5 Å deep.", "slab's_band_edges_from_the_vacuum_eV": {"r²SCAN+rVV10": {"highest_filled": -8.15, "lowest_empty": -1.93}, "HSE06-D3(BJ)": {"highest_filled": -9.09, "lowest_empty": -1.75}}}}, "precursor_on_the_clean_surfaces": {"Ir(111)": {"cell": "1.02 nm², 64 atoms before the gas, 3×3 k-points and 570 eV", "whole_molecule": {"held_by": "4 bonds between its Hf and the face's Ir and 3 bonds between its Cl and the face's Ir", "shortest_distances_Å": {"its Hf to the face's Ir": 2.54, "its Cl to the face's Ir": 2.46}, "its_most_stretched_bond": "Hf–Cl, by 9%", "bader_charge_of_the_bound_molecule_e": 0.0, "binding_energy_eV": {"r²SCAN+rVV10": -2.29, "rev-vdW-DF2": -1.74, "optB88-vdW": -1.71, "spread": "0.58 eV (25%)"}, "vibrations": "calculated", "desorption": {"log10_prefactor_per_second_at_250_C": 17.5, "log10_rate_constant_per_second": {"r²SCAN+rVV10": [-8.5, -3.5, -0.2], "rev-vdW-DF2": [-1.9, 1.8, 4.3], "optB88-vdW": [-1.6, 2.1, 4.5], "spread": [6.9, 5.6, 4.7]}}}, "fastest_reaction_by_r²SCAN+rVV10_at_250_C": {"equation": "HfCl₄ → HfCl₃* + Cl*", "doubts": ["Some of these results are doubtful; see the notes after them."], "sort": "scission of its Hf–Cl bond", "lengths_at_its_top_Å": {"Hf–Cl, parting": 3.16}, "bader_charge_of_the_gas's_atoms_at_its_end_e": 0.08, "reaction_energy_eV": {"r²SCAN+rVV10": -1.88, "rev-vdW-DF2": -1.38, "optB88-vdW": -1.35, "spread": "0.53 eV (28%)"}, "vibrations": "calculated", "log10_prefactor_per_second_at_250_C": 13.3, "notes_on_the_results": {"doubts": ["By r²SCAN+rVV10 at 250 °C its product mostly falls back, so its rate rests on the assumed further step, and would be higher if that is quicker, as when its parts move apart on the metal or one of them desorbs."]}}}, "SiO₂": {"cell": "1.45 nm², 101 atoms before the gas, 1×1 k-points and 540 eV", "whole_molecule": {"held_by": "2 bonds between its Hf and the face's O and 2 hydrogen bonds between its Cl and the face's H", "shortest_distances_Å": {"its Hf to the face's O": 2.32, "its Cl to the face's H": 2.36}, "its_most_stretched_bond": "Hf–Cl, by 6%", "bader_charge_of_the_bound_molecule_e": -0.04, "binding_energy_eV": {"r²SCAN+rVV10": -1.32, "rev-vdW-DF2": -1.03, "optB88-vdW": -1.28, "HSE06-D3(BJ)": -1.36, "ωB97M-V": -1.44, "spread": "0.41 eV (31%)"}, "vibrations": "calculated", "desorption": {"log10_prefactor_per_second_at_250_C": 17.4, "log10_rate_constant_per_second": {"r²SCAN+rVV10": [3.0, 5.7, 7.6], "rev-vdW-DF2": [6.4, 8.5, 9.9], "optB88-vdW": [3.5, 6.2, 8.0], "HSE06-D3(BJ)": [2.5, 5.4, 7.3], "ωB97M-V": [1.6, 4.6, 6.7], "spread": [4.8, 3.9, 3.2]}}}, "fastest_reaction_by_r²SCAN+rVV10_at_250_C": {"equation": "O–H* + HfCl₄ → O–HfCl₃* + HCl", "sort": "exchange of its Cl with the face's O–H", "lengths_at_its_top_Å": {"O–H, parting": 1.39, "H–Cl, forming": 1.43, "Hf–O, forming": 2.1}, "reaction_energy_with_the_by_product_in_the_gas_eV": {"r²SCAN+rVV10": -0.56, "rev-vdW-DF2": -0.43, "optB88-vdW": -0.59, "HSE06-D3(BJ)": -0.66, "ωB97M-V": -0.67, "spread": "0.24 eV (43%)"}, "desorption_barrier_of_the_by_product_eV": {"r²SCAN+rVV10": 0.5, "rev-vdW-DF2": 0.4, "optB88-vdW": 0.49, "HSE06-D3(BJ)": 0.43, "ωB97M-V": 0.49, "spread": "0.10 eV (20%)"}, "vibrations": "calculated", "log10_prefactor_per_second_at_250_C": 12.5}}}, "inhibitor_on_the_clean_surfaces": {"Ir(111)": {"cell": "1.02 nm², 64 atoms before the gas, 3×3 k-points and 570 eV", "whole_molecule": {"held_by": "1 bond between its S and the face's Ir", "shortest_distances_Å": {"its S to the face's Ir": 2.31}, "bader_charge_of_the_bound_molecule_e": 0.23, "binding_energy_eV": {"r²SCAN+rVV10": -1.95, "rev-vdW-DF2": -1.65, "optB88-vdW": -1.69, "spread": "0.30 eV (15%)"}, "vibrations": "calculated", "desorption": {"log10_prefactor_per_second_at_250_C": 18.1, "log10_rate_constant_per_second": {"r²SCAN+rVV10": [-4.3, 0.0, 2.9], "rev-vdW-DF2": [-0.8, 2.9, 5.3], "optB88-vdW": [-1.2, 2.5, 5.0], "spread": [3.5, 2.9, 2.4]}}}, "fastest_reaction_by_r²SCAN+rVV10_at_250_C": {"equation": "BuSH → SBu* + H*, by S–H scission", "sort": "scission of its S–H bond", "lengths_at_its_top_Å": {"S–H, parting": 1.67}, "bader_charge_of_the_gas's_atoms_at_its_end_e": -0.12, "vibrations": "calculated", "log10_prefactor_per_second_at_250_C": 13.0}, "other_reactions": [{"equation": "BuSH → C₄H₉S* + H*, by C–H scission", "doubts": ["Some of these results are doubtful; see the notes after them."], "notes_on_the_results": {"doubts": ["Its reaction energy is that of a lower form of the product, to which no way was calculated."]}}]}, "SiO₂": {"cell": "1.45 nm², 101 atoms before the gas, 1×1 k-points and 540 eV", "whole_molecule": {"held_by": "2 hydrogen bonds between its S and the face's H", "shortest_distances_Å": {"its S to the face's H": 2.17}, "bader_charge_of_the_bound_molecule_e": 0.09, "binding_energy_eV": {"r²SCAN+rVV10": -0.94, "rev-vdW-DF2": -0.9, "optB88-vdW": -1.14, "HSE06-D3(BJ)": -1.03, "ωB97M-V": -0.94, "spread": "0.24 eV (26%)"}, "vibrations": "calculated", "desorption": {"log10_prefactor_per_second_at_250_C": 17.4, "log10_rate_constant_per_second": {"r²SCAN+rVV10": [7.6, 9.5, 10.8], "rev-vdW-DF2": [8.1, 9.9, 11.1], "optB88-vdW": [5.2, 7.5, 9.1], "HSE06-D3(BJ)": [6.5, 8.6, 10.0], "ωB97M-V": [7.6, 9.5, 10.8], "spread": [2.9, 2.4, 2.0]}}}, "fastest_reaction_by_r²SCAN+rVV10_at_250_C": {"equation": "OH* + BuSH → SBu* + H₂O", "sort": "condensation of its S–H with the face's O–H group", "lengths_at_its_top_Å": {"S–H, parting": 1.68, "Si–O, parting": 1.74, "H–O, forming": 1.16, "Si–S, forming": 2.47}, "desorption_barrier_of_the_by_product_eV": {"r²SCAN+rVV10": 0.2, "rev-vdW-DF2": 0.06, "optB88-vdW": 0.13, "HSE06-D3(BJ)": 0.06, "ωB97M-V": 0.17, "spread": "0.14 eV (70%)"}, "vibrations": "calculated", "log10_prefactor_per_second_at_250_C": 11.9}, "other_reactions": [{"equation": "BuSH → SBu* + H*, by S–H scission, opening one of the face's Si–O bonds", "notes_on_the_results": {"doubts": ["At 250 °C its product mostly falls back.", "A path with a saddle 0.12 eV lower was passed over, for its poorer product or its other stages."]}}]}}, "inhibitor_layers": {"Ir(111)": {"form": "a layer of C₄H₉S from BuSH, held by S–Ir bonds (BuSH → C₄H₉S* + ½ H₂)", "molecules_in_the_cell": 9, "molecules_per_nm2": 5.7, "height_Å": 7.6, "bonds_to_the_face": {"S–Ir": {"for_each_molecule": 2.3, "mean_Å": 2.39}}, "share_of_the_face_hidden_from_above": 0.99, "widest_opening_from_above_Å": 0.5, "widest_opening_with_one_missing_Å": 2.3, "energy_of_adding_the_first_eV": {"r²SCAN+rVV10": -2.4, "rev-vdW-DF2": -2.02, "optB88-vdW": -1.95, "spread": "0.45 eV (19%)"}, "loss_by_heat": {"equation": "C₄H₉S* → C₄H₉* + S*", "doubts": ["Some of these results are doubtful; see the notes after them."], "reaction_energy_eV": {"rev-vdW-DF2": 0.13}, "vibrations": "calculated and estimated", "log10_rate_of_crossing_its_top_per_molecule_per_second": {"r²SCAN+rVV10": [5.5, 7.0, 8.0], "rev-vdW-DF2": [5.6, 7.0, 8.0], "optB88-vdW": [5.1, 6.7, 7.7], "spread": [0.5, 0.3, 0.3]}, "notes_on_the_results": {"doubts": ["By r²SCAN+rVV10 at 250 °C its product mostly falls back, so its rate of crossing is an upper limit on its decomposing by this path.", "In C₄H₉S* → C₄H₉* + S* nothing was followed to the gas. Its products lie where the path ended, which may be far above their lowest places. So the molecule may decompose nearly as fast as it crosses that top.", "The layer is crowded, in that its weakest molecule gains 1.0 eV less than a lone one in r²SCAN+rVV10. Any one molecule's loss can relieve that, so a fast loss may only thin the layer."]}}}, "SiO₂": {"form": "a layer of C₄H₉S from BuSH, held by S–Si bonds, in place of some of the face's OH (BuSH + OH* → C₄H₉S* + H₂O)", "molecules_in_the_cell": 5, "molecules_per_nm2": 3.4, "height_Å": 3.5, "bonds_to_the_face": {"S–Si": {"for_each_molecule": 1.0, "mean_Å": 2.11}}, "share_of_the_face_hidden_from_above": 0.94, "widest_opening_from_above_Å": 1.6, "widest_opening_with_one_missing_Å": 2.4, "face's_protons_left_in_the_cell": {"O–H": 1}, "energy_of_adding_the_first_eV": {"r²SCAN+rVV10": 0.24, "rev-vdW-DF2": 0.19, "optB88-vdW": 0.06, "HSE06-D3(BJ)": 0.06, "ωB97M-V": 0.2, "spread": "0.18 eV (75%)"}, "notes_on_the_results": {"doubts": ["By r²SCAN+rVV10 this form wouldn't be taken up in 100 s at 100 Pa and then stay for a second, between 100 and 300 °C, so the layer may not form.", "At 200 °C, with the inhibitor at 100 Pa and what it gives off at 0.1 Pa, this layer's free energy is about 1.7 eV a cell above that of the clean face, by r²SCAN+rVV10 and a lone molecule's thermal terms. So it would fill only with more of the inhibitor, or less of that gas."]}}}, "precursor_on_a_full_layer": {"Ir(111)": {"note": "These take the layer as given, though r²SCAN+rVV10 doesn't show it to stay at 150 or 250 or 350 °C.", "not_searched": ["The products of scission of its Hf–Cl bond didn't keep their bonds as DFT relaxed them."], "whole_molecule": {"held_by": "no bond or hydrogen bond, going by distances", "shortest_distances_Å": {"its Hf to an inhibitor's H": 2.82}, "height_of_its_Hf_above_the_undisturbed_layer's_highest_heavy_atom_Å": 2.9, "bader_charge_of_the_bound_molecule_e": 0.0, "binding_energy_eV": {"r²SCAN+rVV10": -0.3, "rev-vdW-DF2": -0.23, "optB88-vdW": -0.39, "spread": "0.16 eV (53%)"}, "vibrations": "estimated", "desorption": {"log10_rate_constant_per_second": {"r²SCAN+rVV10": ["at once", "at once", "at once"], "rev-vdW-DF2": ["at once", "at once", "at once"], "optB88-vdW": ["at once", "at once", "at once"]}}}}, "SiO₂": "It wasn't calculated, since this layer isn't shown to stay at any of these temperatures, by any of the methods."}, "precursor_on_a_layer_with_one_molecule_missing": {"Ir(111)": {"note": "These take the layer as given, though r²SCAN+rVV10 doesn't show it to stay at 150 or 250 or 350 °C.", "whole_molecule": {"held_by": "bonding of its Hf to the face's Ir and bonding of its Cl to the face's Ir", "shortest_distances_Å": {"its Hf to the face's Ir": 2.7, "its Cl to the face's Ir": 2.4}, "height_of_its_Hf_above_the_undisturbed_layer's_highest_heavy_atom_Å": -4.5, "bader_charge_of_the_bound_molecule_e": -0.22, "binding_energy_eV": {"r²SCAN+rVV10": -1.06, "rev-vdW-DF2": -0.64, "optB88-vdW": -0.82, "spread": "0.42 eV (40%)"}, "vibrations": "estimated", "desorption": {"log10_prefactor_per_second_at_250_C": 17.3, "log10_rate_constant_per_second": {"r²SCAN+rVV10": [5.4, 7.7, 9.2], "rev-vdW-DF2": [10.4, 11.7, 12.6], "optB88-vdW": [8.2, 10.0, 11.1], "spread": [5.0, 4.0, 3.4]}}}, "other_reactions": [{"equation": "HfCl₄ → HfCl₃* + Cl*", "r²SCAN+rVV10": {"reaction_energy_eV": -0.71}, "notes_on_the_results": {"doubts": ["At 250 °C its product mostly falls back."]}}]}, "SiO₂": "It wasn't calculated, since this layer isn't shown to stay at any of these temperatures, by any of the methods."}, "comparison": {"about": "These are calculated steps on ideal slabs, and no forecast of whether or where a film grows, even where the methods agree. A rule that we built on such steps called 22 of 50 published cases of selective deposition rightly (44%), where always saying “no selectivity” gets 25. What follows comes from the same states as the rates above. The precursor's uptake is how often an empty site gains it for at least a second. Where the bound molecule stays that long, every collision is assumed to count, less any that a calculated saddle before that state turns back. Otherwise it's the collisions times the chance of its likeliest reaction that leaves its central atom there. It has a range where a product can fall back or carry that atom off, or where the whole molecule, if it ignored its neighbours, would fill most sites but leaves within a second, as the further step that uses that state up takes a second or no time. Where r²SCAN+rVV10 has a by-product leave within that second, its calculated exit is the further step, and gives no range. By our own criterion the inhibitor stays where a lone molecule takes the layer's form within 100 s at 100 Pa, and then can't return to the gas within a second. A form that loses an H to a metal, or an acidic one to a bare metallic nitride's N or a metal's adsorbed O (whose hop to the metal is assumed), stays instead unless it's over 0.2 eV uphill in free energy, with that H adsorbed or gone as H₂ at 0.1 Pa, and always where we lack the H's energy. The layer is then taken to be complete, unless heat removes one of its molecules, or takes one over the top of a scission on a metal (other than a β hydrogen's), within a second, which may only thin it, and the precursor then has no rate. Nor has it where a form that wouldn't last crosses such a top, or loses one of two fragments other than H, sooner than it returns to the gas. Otherwise, where no form stays the surface is taken to be clean, though a few molecules may still break there, and where only another form does, whose layer wasn't calculated, the precursor has no rate. A layer is full by our own cut-off on what a further molecule gains, and a missing molecule's site is as it was before the inhibitor came. Further bonds, cross-links and reactions of a molecule's leftover ligands are left out, and only a few sorts of loss were searched. A form that has given off a by-product is assumed not to return, though on a hydroxylated oxide it might, by taking a neighbouring OH's proton.", "the_inhibitor's_fate": {"Ir(111)": {"r²SCAN+rVV10": ["thins or decomposes", "thins or decomposes", "thins or decomposes"], "rev-vdW-DF2": ["thins or decomposes", "thins or decomposes", "thins or decomposes"], "optB88-vdW": ["thins or decomposes", "thins or decomposes", "thins or decomposes"]}, "SiO₂": {"r²SCAN+rVV10": ["reacts too slowly to stay", "reacts too slowly to stay", "reacts too slowly to stay"], "rev-vdW-DF2": ["reacts too slowly to stay", "reacts too slowly to stay", "reacts too slowly to stay"], "optB88-vdW": ["reacts too slowly to stay", "reacts too slowly to stay", "reacts too slowly to stay"], "HSE06-D3(BJ)": ["reacts too slowly to stay", "reacts too slowly to stay", "reacts too slowly to stay"], "ωB97M-V": ["reacts too slowly to stay", "reacts too slowly to stay", "reacts too slowly to stay"]}}, "log10_of_the_precursor's_uptake_on_Ir(111)_over_that_on_SiO₂": {"without the inhibitor": {"r²SCAN+rVV10": [0.0, 0.0, 0.0], "rev-vdW-DF2": [0.1, "-3.8 to 0.4", "-5.2 to 1.0"], "optB88-vdW": [0.0, "-4.6 to 0.0", "-6.4 to 0.1"], "spread": [0.1, 4.6, 6.4]}}, "at_250_C": {"without the inhibitor": "By r²SCAN+rVV10, on Ir(111) the precursor binds by 2.3 eV and stays, and is assumed to be taken up at every collision, which is an upper limit, as any barrier on its way in is left out. On SiO₂ the precursor is taken up by reacting (O–H* + HfCl₄ → O–HfCl₃* + HCl), at about 10^4 s⁻¹. Its calculated uptake is within tenfold on the two by r²SCAN+rVV10, but left undecided between the two by rev-vdW-DF2 and optB88-vdW. It's over 1 s⁻¹ on both by r²SCAN+rVV10."}}, "run_times": {"about": "Measured hours of all the calculations that this pair draws on, most of which other records share. A card is a GPU.", "programs": ["dft", "dft", "PET-MAD-S 1.6.0", "dft-python", "simple-dftd3 1.7"], "r²SCAN+rVV10": {"core_hours": 1763.97}, "rev-vdW-DF2": {"core_hours": 318.5}, "optB88-vdW": {"core_hours": 381.92}, "HSE06-D3(BJ)": {"core_hours": 0.25, "card_hours": 0.11}, "ωB97M-V": {"core_hours": 0.73, "card_hours": 0.2}, "searches, and other runs": {"core_hours": 846.85, "card_hours": 0.21}}}